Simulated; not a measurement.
{"formula": "NiRh2Pt6", "space_group": "C2/m", "property": "magnetic ground state among collinear orders", "method": {"name": "r²SCAN", "program": "dft", "known_error": "On metals of V to Ni other than oxides and halides in our tests, it told rightly whether a magnet has a net moment or is an antiferromagnet in 82 of 96, made strong magnets' net moments 14% too large on average, and gave moments to 13 of 22 that have no magnetic order. Its competing phases and elements may have used any of our builds. Put on one zero, their energies agreed within 0.13 meV per atom in nine of ten, but about one magnetic run in fifty ended in another state."}, "notes": ["The moments are spins alone, and a site's is that within a sphere whose radius is about 0.4 of its atom's shortest bond.", "A label such as Pt1 counts that element's sites, in the structure's order.", "The values with spin–orbit coupling rest on a further run, with no atom moved and the spins started along c. All the others leave it out.", "Moments that are too large can reverse the polarisation's sign, as they do in iron.", "In our tests r²SCAN made most magnetic metals' net moments too large, a few by over half. A weak moment can be several times too large, and even a large one may not be real.", "The magnetic orders were compared without spin–orbit coupling, which is strong on Rh, and can change which is lowest."], "caution": "Some of these results are doubtful; see the notes after them.", "structure": {"cell": {"a": 8.685, "b": 3.875, "c": 8.21, "beta": 108.22}, "sites": [["Ni", "2a", 0, 0, 0], ["Rh", "4i", 0.3351, 0, 0.4469], ["Pt", "4i", 0.0012, 0, 0.3297], ["Pt", "4i", 0.3333, 0, 0.1089], ["Pt", "4i", 0.3339, 0, 0.7778]], "relaxed_in": "r²SCAN", "starting_structure": "a calculated one from the Alexandria database"}, "values": {"magnetic_order": "ferromagnetic", "kind_of_order_is_decided_in_this_method": true, "net_moment_μB_per_formula_unit": 4.63, "magnetisation_T": 0.41, "site_moments_μB": {"Ni": 1.11, "Rh": 0.85, "Pt1": 0.34, "Pt2": 0.3, "Pt3": 0.36}, "spin_polarisation_at_fermi_level_percent": -11, "with_spin_orbit": {"sizes_of_spin_moments_μB": {"Ni": 1.06, "Rh": 0.81, "Pt": 0.31}, "net_spin_moment_μB_per_formula_unit": 4.37}, "without_it_on_the_same_k_points": {"sizes_of_spin_moments_μB": {"Ni": 1.11, "Rh": 0.9, "Pt": 0.36}, "net_spin_moment_μB_per_formula_unit": 4.89}, "list_of_orders": [{"order": "parallel spins", "energy_meV_per_magnetic_atom": 0}, {"order": "spins opposed in none of the Ni–Ni pairs at 3.87 Å, half of the Ni–Rh pairs at 3.91 Å and none of the Ni–Ni pairs at 4.76 Å (0.3 μB on Rh)", "energy_meV_per_magnetic_atom": 28}, {"order": "another order (0.1 μB on Rh)", "energy_meV_per_magnetic_atom": 28}]}, "ground_state": {"method": "r²SCAN", "program": "dft", "energy_above_hull_meV_per_atom": 17}, "notes_on_the_results": {"notes": ["By their coarse meshes of k-points, the list's energies can be several meV off.", "The polarisation is averaged over about 0.1 eV, and is negative since it favours the minority spin.", "This is the lowest state found from 16 collinear starts. The list's distances and energies, per Ni or Rh atom, are from rougher runs with fewer k-points, on the structure relaxed from parallel spins. With the two compared states relaxed and with the full k-points, the best other state lies 27 meV per Ni or Rh atom higher. The list leaves out further states, from +32 up."]}}